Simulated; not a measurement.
{"formula": "K2Cd2SnTe4", "space_group": "C2/m", "property": "spin–orbit splittings at the band edges", "method": {"name": "r²SCAN with spin–orbit coupling", "program": "dft", "known_error": "In our tests on 11 semiconductors with no atom heavier than tellurium, r²SCAN's split-off energies were typically 5% under the measured ones (in Carrier and Wei, arXiv:cond-mat/0403409), while its gaps are usually too narrow, and its spin splittings have had only one test against measurement (Sakano et al., arXiv:1205.3005)."}, "notes": ["The bands, and so the gap, were made self-consistent with spin–orbit coupling, with no atom moved.", "The crystal has an inversion, which with time reversal keeps every level twofold, so no band's spins are split.", "The ground state's gap with the coupling is from another run, whose band edges were sought in another way.", "Coordinates of k are in the reciprocal axes of the conventional cell.", "The remaining notes are on the crystal's structure and ground state.", "Without spin–orbit coupling, a narrow gap in r²SCAN+rVV10 of a compound of Sb, Te, Hg or Tl can be too wide as well as too narrow."], "values": {"r²SCAN_gap_without_the_coupling_eV": 1.18, "r²SCAN_gap_with_the_coupling_eV": 1.13, "valence_top_at": "near k = (0.42, 0.18, −0.5)", "conduction_bottom_at": "near k = (0.21, 0, −0.06)", "valence_spin_splitting_meV": 0, "valence_spin_splitting_coefficient_α_eV_Å": 0, "conduction_spin_splitting_meV": 0, "conduction_spin_splitting_coefficient_α_eV_Å": 0}, "structure": {"cell": {"a": 16.891, "b": 4.573, "c": 8.484, "beta": 110}, "sites": [["K", "4i", 0.1246, 0, 0.5552], ["Cd", "4i", 0.3291, 0, 0.0188], ["Sn", "2a", 0, 0, 0], ["Te", "4i", 0.2062, 0, 0.1999], ["Te", "4i", 0.4885, 0, 0.2558]], "relaxed_in": "r²SCAN+rVV10", "starting_structure": "a calculated one from the Alexandria database"}, "ground_state": {"method": "r²SCAN+rVV10", "program": "dft", "energy_above_hull_meV_per_atom": 18, "magnetic_order": "none"}, "notes_on_the_results": {"notes": ["Without the coupling, neither edge is a threefold level that lies clear of the other bands, so no split-off energy is given."]}, "run_times": {"this_property": ["r²SCAN single point, 2 runs (9 atoms): 6 s (36 k-points) and 15 s (128 k-points) on 4 vCPUs (Intel Xeon).", "r²SCAN single point with band energies (9 atoms, 36 k-points, bands at 86 k-points): 17 s on 16 vCPUs (Intel Xeon).", "r²SCAN single point with band energies, 2 runs (9 atoms, 36 k-points): 14 s (bands at 30 k-points) and 26 s (bands at 49 k-points) on 4 vCPUs (Intel Xeon).", "r²SCAN+SOC single point with band energies (9 atoms, 36 k-points, with a search for the band edges over many further k-points): 16 s on 16 vCPUs (Intel Xeon).", "Together these used 13 vCPU-minutes."]}}